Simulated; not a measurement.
{"formula": "BaGaH5", "space_group": "P2_1", "property": "piezoelectric response", "method": {"name": "r²SCAN, from the Berry phases and stresses of strained cells, the Born charges and the vibrations at Γ, at 0 K", "program": "dft", "known_error": "In our tests of r²SCAN on three crystals like wurtzite, d₃₃ was 2 to 20% from the measured one, and a soft crystal's coefficients, or those whose electrons' and atoms' parts largely cancel, can be much further off."}, "notes": ["The H nuclei's zero-point motion is left out, and can change the response greatly where a hydrogen bond is short or a group of atoms turns easily.", "The coefficients are the independent ones of one domain, in Voigt's notation, with x along a and y in the plane of a and b. e is for a held strain, and d for a free crystal. Both change sign in the inverted crystal.", "The remaining notes are on the crystal's structure and ground state.", "The gap in r²SCAN is typically 20 to 30% too narrow, by our tests."], "caution": "Some of these results are doubtful; see the notes after them.", "values": {"largest_longitudinal_e_C_per_m2": null, "largest_longitudinal_d_pC_per_N": null, "largest_shear_d_pC_per_N": null, "size_of_hydrostatic_d_pC_per_N": null, "largest_longitudinal_g_mV_m_per_N": null, "largest_thickness_coupling_k2_percent": null, "largest_shear_thickness_coupling_k2_percent": null, "largest_clamped_film_e31f_C_per_m2": null, "largest_harvesting_figure_GPa": null, "e_C_per_m2": null, "d_pC_per_N": null}, "structure": {"cell": {"a": 4.991, "b": 4.564, "c": 8.623, "beta": 90.03}, "sites": [["Ba", "2a", 0.2491, 0, 0.3375], ["Ga", "2a", 0.2514, 0.0892, 0.8586], ["H", "2a", -0.0037, 0.9839, 0.7627], ["H", "2a", 0.2477, 0.9724, 0.0283], ["H", "2a", 0.2507, 0.4965, 0.5162], ["H", "2a", 0.2513, 0.4359, 0.8415], ["H", "2a", 0.4894, 0.4842, 0.2333]], "relaxed_in": "r²SCAN", "starting_structure": "a calculated one from the Materials Project"}, "ground_state": {"method": "r²SCAN", "program": "dft", "energy_above_hull_meV_per_atom": 0, "magnetic_order": "none"}, "notes_on_the_results": {"notes": ["The numbers that follow are only as calculated, and are too unsure to count as results. A small error in the forces would change the coefficients e by more than a quarter, mostly through the vibration at 157 cm⁻¹. That vibration's kinetic energy is 96% H.", "Piezoelectric stress coefficients, with x along a and y in the plane of a and b: e₁₄ = 0.00, e₁₆ = 0.13, e₂₁ = 0.03, e₂₂ = 0.07, e₂₃ = −0.12, e₂₅ = 0.01, e₃₄ = −0.12 and e₃₆ = 0.01 C/m². Strain coefficients, for a free crystal, as calculated but too unsure to count: d₁₄ = 0.2, d₁₆ = 6.8, d₂₁ = 1.5, d₂₂ = 2.5, d₂₃ = −5.8, d₂₅ = −1.3, d₃₄ = −11.5 and d₃₆ = 0.4 pC/N.", "Elastic constants, with the atoms free and no field: C₁₁ = 52.5, C₁₂ = 15.6, C₁₃ = 16.1, C₂₂ = 53.1, C₂₃ = 14.7, C₃₃ = 32.9, C₄₄ = 10.6, C₅₅ = 5.3, C₆₆ = 18.8, C₁₅ = −5.4, C₂₅ = 0.3, C₃₅ = −3.9 and C₄₆ = 0.0 GPa.", "The longitudinal e is largest in size along (x, y, z) = (0.00, 0.53, 0.85), at −0.13 C/m². Of that, +0.02 comes from the electrons with the atoms held, and −0.15 from the atoms' shifts, to which the vibration at 114 cm⁻¹ (56% Ga and 40% Ba, by kinetic energy) gives −0.08.", "A plate's most nearly longitudinal thickness vibration has a coupling k² of up to 0.6%, with the plate's normal along (x, y, z) = (0.03, 0.48, 0.88). Along it, the static permittivity with the cell held is 8.3, and the stiffness against stretching is 35 GPa. A shear thickness vibration's k² is too unsure to count as a result, since a small error in the forces would change it by more than a quarter.", "In a film that its substrate holds in the plane, the transverse coefficient e₃₁,f, which is the charge on its faces for a stretch in the plane, is up to 0.17 C/m² in size, with the film's normal along (x, y, z) = (0.00, 0.43, 0.90). With that normal, e₃₁,f is +0.17 C/m² for a stretch along (x, y, z) = (0.07, 0.90, −0.43), against +0.07 for one across that. Of the +0.17, −0.07 comes from the electrons with the atoms held, and +0.24 from the atoms' shifts, to which the vibration at 114 cm⁻¹ (56% Ga and 40% Ba, by kinetic energy) gives +0.14. The harvesting figure e₃₁,f²/ε is up to 0.40 GPa, with the normal along (x, y, z) = (0.00, 0.43, 0.90), where the film's relative permittivity is 8.4.", "The strain coefficients d are too unsure to count one by one, since together they would change by more than a quarter with C₁₁, C₂₂, … C₆₆ each 1 GPa stiffer and the vibrations stiffer by their likely error. Most of that change comes from the vibrations, the lowest of which is at 13 cm⁻¹. The largest longitudinal d is less sensitive, and is 6.2 pC/N in size, with the field along (x, y, z) = (0.00, 0.54, 0.84). A plate's largest voltage coefficient g is less sensitive, and is 83.7 mV m/N in size, with the field along (x, y, z) = (0.00, 0.55, 0.84). The largest shear coefficient is less sensitive, and is 11.5 pC/N in size, with the field along c. The hydrostatic coefficient is too unsure to count as a result, since a small error in the forces would change it by more than a quarter. For a field along the polar axis, in whichever sense gives the larger result, the least of the three principal strain coefficients is −2.5 pC/N.", "Those oversensitive figures came out as follows: the shear k² 1.8% and the hydrostatic coefficient 1.7 pC/N.", "The lowest vibration at Γ, at 13 cm⁻¹, is too near zero to tell whether the crystal would distort.", "The remaining notes are on the crystal's structure and ground state.", "The crystal's structure is within 0.1 Å of space group Pmn2_1."]}, "run_times": {"this_property": ["r²SCAN DFPT Γ-point phonons, permittivity and Born charges with their ground state (14 atoms, 48 k-points, further k-points of its own for the field's response): 29 s on 16 vCPUs (AMD EPYC).", "r²SCAN single point with Berry-phase polarisation, 9 runs (14 atoms, 90 k-points): 11 to 16 s each on 4 vCPUs (AMD EPYC), summing to 2.0 min.", "Together these used 16 vCPU-minutes."]}}